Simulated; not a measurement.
{"formula": "Cs3LaU2O9", "space_group": "P-3m1", "property": "refractive index and optical absorption", "method": {"name": "r²SCAN by independent particles, moved to HSE06's gap, without excitons, local fields, phonons or spin–orbit coupling", "program": "dft", "known_error": "In our tests on 54 crystals with direct gaps over 1.2 eV, it missed the refractive index measured below the gap by 3% on average, while Abbe numbers were about a quarter too high, and absorption near the edge was often only half the measured."}, "notes": ["The onsets share the error of HSE06's gap. In our three tests on gaps that end in an empty f level, HSE06 without spin–orbit coupling lay 0 to 1.1 eV above the measured optical gap.", "The remaining notes are on the crystal's structure and ground state.", "Where empty 5f levels set the gap, that in r²SCAN can be far narrower than a hybrid functional's, and we haven't tested it against measurement.", "With spin–orbit coupling a gap in r²SCAN is usually too narrow, so it needn't be nearer the real one than the gap without."], "caution": "Some of these results are doubtful; see the notes after them.", "structure": {"cell": {"a": 6.305, "c": 7.726}, "sites": [["Cs", "1a", 0, 0, 0], ["Cs", "2d", "1/3", "2/3", 0.3381], ["La", "1b", 0, 0, 0.5], ["U", "2d", "1/3", "2/3", 0.8408], ["O", "3e", 0.5, 0, 0], ["O", "6i", 0.1814, 0.8186, 0.688]], "relaxed_in": "r²SCAN", "starting_structure": "a calculated one from the Alexandria database"}, "values": {"refractive_index_at_long_wavelengths": 2.06, "electronic_permittivity": 4.23, "refractive_index_at_589_nm": 2.12, "birefringence_at_long_wavelengths": 0.004, "birefringence_at_589_nm": 0.005, "abbe_number": 24, "onset_of_direct_absorption_at_1_per_μm_eV": 4.14, "onset_above_band_gap_eV": 0.52, "onset_of_direct_absorption_at_10_per_μm_eV": 4.42, "direct_absorption_at_589_nm_per_μm": 0, "efficiency_of_an_ideal_solar_cell_0.5_μm_thick_by_direct_absorption_percent": 0.1}, "ground_state": {"method": "r²SCAN", "program": "dft", "energy_above_hull_meV_per_atom": 60, "magnetic_order": "none"}, "notes_on_the_results": {"notes": ["Every transition is moved up by 1.58 eV, which makes the least direct gap 3.65 eV, as in HSE06. The band gap in HSE06 is 3.62 eV, and without phonons nothing is absorbed between the two.", "The transition across r²SCAN's least direct gap, at Γ, is forbidden or nearly so: its Kane energy 2|p|²/m is under 0.01 eV. The first transition at that point whose mean Kane energy is 1 eV or more lies 0.89 eV higher.", "Direct absorption that is under 1 per μm, but can still matter in a thick piece, begins at the least direct gap of 3.65 eV.", "Some polarisation reaches 1 per μm at 4.04 eV, and at 4.16 eV all of them do, a spread of 0.12 eV. By axis, it is first reached at 4.16 eV across c and 4.04 eV along c. In between, the strongest absorption falls back to 1.1 per μm, at 4.15 eV.", "Up to 11 eV, the mean ε₂, smoothed by 0.1 eV, has peaks of 3.9 at 4.8 eV, 4.0 at 6.7 eV, 4.6 at 7.3 eV and 4.4 at 8.6 eV.", "With an empty 5f shell, the real absorption can begin far under HSE06's gap. UO₃'s begins about 1 eV under it (Wei et al., Chem. Sci. 16, 6744, 2025), and uranyl salts absorb from 2.5 eV (Skrodzki et al., Sci. Rep. 8, 11629, 2018), though our HSE06 gives UO₂F₂ a gap of 5.0 eV. If p, d or f levels of uranium form a band edge, spin–orbit coupling mixes them, which can brighten a weak or forbidden transition, though not one that parity forbids, and can shrink the spread between polarisations. r²SCAN misplaces the f levels of La and uranium, so the transitions from or to them are unreliable.", "Spin–orbit coupling, which is left out, narrows the least direct gap by 0.66 eV, and may move the onsets by as much. A solar cell's efficiency could be far from this one."]}, "run_times": {"this_property": ["HSE06 single point with band energies (15 atoms, 36 k-points, bands at 4 k-points): 1.8 min on 16 vCPUs (Intel Xeon).", "r²SCAN single point with independent-particle optics (15 atoms, 100 k-points, 150 bands, k·p interpolation between the k-points): 78 s on 4 vCPUs (Intel Xeon).", "r²SCAN single point with independent-particle optics (15 atoms, 100 k-points, 1 k-point for the optics, 60 empty bands): 27 s on 4 vCPUs (Intel Xeon).", "Together these used 35 vCPU-minutes."]}}